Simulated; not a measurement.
{"formula": "La2Ni3IrSn4", "space_group": "P-4m2", "property": "relaxed structure and formation energy", "method": {"name": "r²SCAN", "program": "dft", "known_error": "On magnetic metals in our tests, it missed measured formation enthalpies by 0.08 eV per atom and volumes by 2% on average. Its competing phases and elements may have used any of our builds. Put on one zero, their energies agreed within 0.13 meV per atom in nine of ten, but about one magnetic run in fifty ended in another state."}, "notes": ["A learned potential took the relaxation's first steps, and DFT finished it. No distortion of lower symmetry was looked for, except any that an order of spins or orbitals brings, so the crystal may be unstable against one.", "The values with spin–orbit coupling rest on a further run, with no atom moved and the spins started along c. All the others leave it out.", "The hull is built from a list of measured and predicted phases of these elements, in the same method. Most of those were relaxed by a learned potential and then loosely by DFT, which in a few left the potential's cell as it was.", "In our tests the cohesive energies of 22 transition metals missed by 0.4 eV per atom on average, and a compound carries its elements' errors in proportion.", "The states at the Fermi level are averaged over about 0.1 eV.", "A label such as Ni1 counts that element's sites, in the structure's order.", "The formation energy is relative to double hcp La, ferromagnetic fcc Ni, fcc Ir and grey Sn.", "Our list of phases has no other structure of this formula, so none was compared.", "r²SCAN puts grey tin, the reference for Sn, about 0.1 eV per atom too far below white tin, the metal (against the real difference in Mehl et al., arXiv:2010.07168). So a metal's formation energy can be about 0.1 eV too high for each Sn atom, as our fit to measured intermetallics also finds, with a wide scatter. That changes its energy above the hull only where elemental Sn is a competing phase.", "r²SCAN can give a metal moments that are too large, or that the real one lacks, and can choose the wrong order."], "values": {"formation_energy_eV_per_atom": -0.591, "energy_above_hull_meV_per_atom": 19, "cohesive_energy_eV_per_atom": 4.79, "band_gap_eV": 0.0, "states_at_fermi_level_per_eV_per_atom": 0.53, "unenhanced_sommerfeld_coefficient_mJ_per_K2_per_mol_of_atoms": 1.24, "density_g_per_cm3": 8.99, "volume_Å3_per_atom": 20.71, "magnetic_order": "ferromagnetic", "kind_of_order_is_decided_in_this_method": true, "net_moment_μB_per_formula_unit": 0.78, "formation_energy_with_spin_orbit_eV_per_atom": -0.59, "band_gap_with_spin_orbit_eV": 0.0, "states_at_fermi_level_with_spin_orbit_per_eV_per_atom": 0.52, "dimensions_of_bonding": 3, "is_polar": false, "nearest_neighbours_Å": {"Ni–Sn": 2.52, "Ir–Sn": 2.63, "La–Sn": 3.36}, "neighbours": {"La": "8 Sn (4 at 3.36 and 4 at 3.47 Å), 6 Ni (2 at 3.38 and 4 at 3.44 Å) and 2 Ir at 3.38 Å [1 more Sn at 3.94 Å]", "Ni1": "4 Sn at 2.63 Å, 4 Ir at 3.15 Å and 4 La at 3.38 Å", "Ni2": "5 Sn (1 at 2.52 and 4 at 2.57 Å) and 4 La at 3.44 Å", "Ir": "4 Sn at 2.63 Å, 4 Ni at 3.15 Å and 4 La at 3.38 Å", "Sn1 and Sn2": "4 Ni at 2.57 Å, 4 Sn at 3.15 Å and 4 La at 3.47 Å [distorted cuboctahedron]", "Sn3": "3 Ni (1 at 2.52 and 2 at 2.63 Å), 2 Ir at 2.63 Å and 4 La at 3.36 Å [1 more La at 3.94 Å]"}, "lowest_mixture_of_other_formulas": [{"formula": "LaNiIrSn2", "space_group": "P4/nmm", "share_of_atoms": 0.5, "formation_energy_eV_per_atom": -0.643, "structure_is_from": "OQMD"}, {"formula": "LaNi2Sn2", "space_group": "P2_1/m", "share_of_atoms": 0.5, "formation_energy_eV_per_atom": -0.578, "structure_is_from": "OQMD"}], "energy_above_that_mixture_meV_per_atom": 19}, "structure": {"cell": {"a": 4.46, "c": 10.409}, "sites": [["La", "2g", 0, 0.5, 0.2441], ["Ni", "1a", 0, 0, 0], ["Ni", "2g", 0, 0.5, 0.6236], ["Ir", "1b", 0.5, 0.5, 0], ["Sn", "1c", 0.5, 0.5, 0.5], ["Sn", "1d", 0, 0, 0.5], ["Sn", "2g", 0, 0.5, 0.866]], "relaxed_in": "r²SCAN", "before_relaxation": {"source": "a calculated one from the Alexandria database", "space_group": "P-4m2", "cell": {"a": 4.505, "c": 10.4}, "sites": [["La", "2g", 0, 0.5, 0.2441], ["Ni", "1a", 0, 0, 0], ["Ni", "2g", 0, 0.5, 0.625], ["Ir", "1b", 0.5, 0.5, 0], ["Sn", "1c", 0.5, 0.5, 0.5], ["Sn", "1d", 0, 0, 0.5], ["Sn", "2g", 0, 0.5, 0.8673]]}}, "run_times": {"relaxation_and_ground_state": ["The learned potential PET-OMat, first guess at the structure, which DFT may not use (10 atoms): 12 s on 4 vCPUs (AMD EPYC).", "r²SCAN single point, 7 runs (10 atoms): from 14 s (192 k-points, light settings) to 31 s (256 k-points, spin-polarised, light settings) on 4 vCPUs (AMD EPYC), summing to 2.8 min.", "r²SCAN single point, 12 runs (spin-polarised): from 17 s (10 atoms, 432 k-points) to 81 s (20 atoms, 128 k-points, light settings) on 16 vCPUs (AMD EPYC), summing to 8.2 min.", "r²SCAN relaxation (10 atoms, 196 k-points, spin-polarised, 5 steps): 25 s on 16 vCPUs (AMD EPYC).", "r²SCAN single point with band energies (10 atoms, 486 k-points, bands at 121 k-points, spin-polarised): 38 s on 16 vCPUs (AMD EPYC).", "r²SCAN single point with density of states (10 atoms, 147 k-points, 1,176-point k-mesh for the density of states, spin-polarised): 22 s on 16 vCPUs (AMD EPYC).", "r²SCAN+SOC single point with density of states (10 atoms, 147 k-points, 1,176-point k-mesh for the density of states): 55 s on 16 vCPUs (AMD EPYC).", "Together these used 3.0 vCPU-hours."]}}